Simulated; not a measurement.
{"formula": "MgO2", "space_group": "Pa-3", "property": "thermal expansion", "method": {"name": "the quasi-harmonic approximation to first order (Grüneisen's relation), by finite displacements in r²SCAN", "program": "The DFT code for the forces and stresses, with our own scripts for the phonons and their sums", "known_error": "In our test of r²SCAN on 31 insulators without moments, mostly simple and all bonded in three dimensions, the mean coefficient near 300 K was typically 9% from the measured one, and nine in ten were within 20%."}, "notes": ["The phonons are frozen waves at one special wavevector, in a supercell of 24 atoms, with the crystal pulled and pushed by up to 0.8%.", "The modes and the stiffness are kept as at 0 K, so above 300 K a real crystal's coefficient usually rises further than these do.", "The full quasi-harmonic approximation, which lets the crystal soften as it swells and here, as a simplification, takes each frequency as a straight line in the strain, tends to overshoot in insulators.", "In our test, a finer set of wavevectors typically moved the Grüneisen parameter of a group of modes by under 0.1, but by up to 0.4, and its mean frequency by up to 6%.", "The listed modes are at the volume of 0 K, and their Grüneisen parameters are for pressure from all sides. A single mode's is less sure than a group's, above all at a low frequency.", "Left out are defects, melting and other changes of phase, and any anharmonicity beyond the modes' shift with strain.", "A mean coefficient is over the directions, and at one temperature unless a range is named. The bulk moduli are Reuss's bound. Those at 0 and 300 K are the static lattice's at those temperatures' volumes, so they have only the softening that comes from swelling. The modes are grouped by frequency, and their Grüneisen parameters are weighted by heat capacity. Those, the thermal pressures and any compliances are at the volume of 0 K with zero-point motion, and the mean coefficient is the thermal pressure over three times the modulus there.", "The remaining notes are on the crystal's structure and ground state.", "The gap in r²SCAN is typically 20 to 30% too narrow, by our tests."], "structure": {"cell": {"a": 4.834}, "sites": [["Mg", "4a", 0, 0, 0], ["O", "8c", 0.4112, 0.4112, 0.4112]], "relaxed_in": "r²SCAN", "starting_structure": "a calculated one from the Materials Project"}, "values": {"mean_linear_expansion_at_300_K_1e-6_per_K": 8.8, "mean_linear_expansion_by_temperature_1e-6_per_K": {"100 K": 1.7, "200 K": 6.3, "300 K": 8.8, "400 K": 10.0, "500 K": 10.7, "700 K": 11.4, "1000 K": 11.8, "1300 K": 11.9}, "mean_linear_expansion_from_300_to_1000_K_1e-6_per_K": 11.0, "fully_quasi_harmonic_expansion_at_300_K_1e-6_per_K": 9.0, "mean_gruneisen_parameter_at_300_K": 1.15, "mean_frequency_by_third_of_the_modes_cm-1": {"lowest": 250, "middle": 390, "highest": 628}, "gruneisen_parameter_by_third_of_the_modes": {"lowest": 0.7, "middle": 1.6, "highest": 1.3}, "part_of_mean_expansion_by_third_of_the_modes_1e-6_per_K": {"lowest": 2.3, "middle": 4.1, "highest": 2.3}, "thermal_pressure_at_300_K_MPa_per_K": 3.6, "zero_point_swelling_percent_of_volume": 1.09, "volume_at_300_K_Å3_per_atom": 9.55, "density_at_300_K_g_per_cm3": 3.26, "static_bulk_modulus_GPa": 143, "bulk_modulus_at_0_K_GPa": 137, "bulk_modulus_at_300_K_GPa": 135, "heat_capacity_at_constant_pressure_at_300_K_J_per_K_mol_atoms": 18.1, "specific_heat_at_300_K_J_per_g_K": 0.963, "calculated_wavevectors": [{"at": "M", "modes_as_cm-1_and_gruneisen_parameter": [[217, 0.74], [217, 0.74], [217, 0.74], [217, 0.74], [244, 0.37], [244, 0.37], [244, 0.37], [244, 0.37], [288, 1.12], [288, 1.12], [288, 1.12], [288, 1.12], [351, 1.38], [351, 1.38], [351, 1.38], [351, 1.38], [389, 1.53], [389, 1.53], [389, 1.53], [389, 1.53], [430, 1.76], [430, 1.76], [430, 1.76], [430, 1.76], [481, 1.59], [481, 1.59], [481, 1.59], [481, 1.59], [504, 1.25], [504, 1.25], [504, 1.25], [504, 1.25], [898, 0.61], [898, 0.61], [898, 0.61], [898, 0.61]]}]}, "measured": ["Measured: density 3.3 g/cm³."], "ground_state": {"method": "r²SCAN", "program": "dft", "energy_above_hull_meV_per_atom": 121, "magnetic_order": "none"}, "notes_on_the_results": {"notes": ["The wavevectors were chosen by the learned potentials PET-OMAD and PET-MAD, which give 10.1 and 9.1 × 10⁻⁶/K for the mean coefficient at 300 K, on structures that the potentials relaxed and DFT didn't. In our tests such a set typically missed a denser one's mean coefficient by 1%, and one time in ten by 4%.", "No mode at these wavevectors has a negative Grüneisen parameter.", "In DFT the crystal has no imaginary mode at the wavevectors that were calculated for these numbers, near the volume that zero-point motion gives it. It is stable throughout the zone in the learned potentials PET-OMAD, PET-MAD and PET-OMat, on structures that the potentials relaxed and DFT didn't.", "A separate calculation of its harmonic spectrum, by frozen waves, found no imaginary mode at its own wavevectors."]}, "run_times": {"this_property": ["The learned potential PET-OMAD, relaxation, and quasi-harmonic phonons in supercells (12-atom unit cell): 74 s on 4 vCPUs (Intel Xeon).", "The learned potential PET-MAD, relaxation, and quasi-harmonic phonons in supercells (12-atom unit cell): 1.7 min on 4 vCPUs (Intel Xeon).", "The learned potential PET-OMat, relaxation, and quasi-harmonic phonons in supercells (12-atom unit cell): 77 s on 4 vCPUs (Intel Xeon).", "r²SCAN single point, 18 runs: from 4 s (12 atoms, 250 k-points) to 35 s (24 atoms, 48 k-points) on 4 vCPUs (Intel Xeon), summing to 4.8 min.", "Together these used 36 vCPU-minutes."]}}